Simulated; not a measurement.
{"formula": "SrAgP", "space_group": "P6_3/mmc", "property": "point defect", "of": {"defect": "Ag on Sr's site"}, "method": {"name": "r²SCAN supercell at one k-point, searched from several starting structures in PBEsol, corrected for its size, and set against HSE06's band edges", "program": "VASP 6.6.1, with our DFT code for the band edges and the permittivity, and pydefect 0.10.1 for the correction", "known_error": "This sort of defect wasn't checked systematically, but donors' levels deeper than 0.1 eV were 0.4 eV from measured ones on average, and anion vacancies' 0.6 eV; formation energies were 0.5 eV off for Schottky and Frenkel pairs, nearly all in halides, and a like calculation of neutral oxygen vacancies was 0.8 eV off."}, "notes": ["Charges from +1 to −3 were calculated, in a supercell of 48 atoms whose images lie 11.3 Å apart. There, at one mean-value k-point, away from Γ, VASP relaxed 19 defect structures with PBEsol, and then, with r²SCAN, the best at each charge that the defect held. A relaxation stops, often at its first step in the second functional, once it is predicted to gain under 4 meV more in the first or 8 meV in the second, and that gain is counted. One that runs out of steps may have up to 50 meV left. The size correction (after Kumagai and Oba) uses a static permittivity of 20 to 24 by axis.", "Only the nearest neighbours are listed, so longer bonds may be left out."], "caution": "Some of these results are doubtful; see the notes after them.", "structure": {"cell": {"a": 4.407, "c": 8.321}, "sites": [["Sr", "2a", 0, 0, 0], ["Ag", "2c", "1/3", "2/3", 0.25], ["P", "2d", "1/3", "2/3", 0.75]], "relaxed_in": "r²SCAN", "starting_structure": "a measured one from the Crystallography Open Database"}, "values": {"host_band_gap_eV": 0.89, "stable_charges": [0, -1], "further_charges_may_be_stable": true, "transition_levels": [{"charges": "0/-1", "above_valence_band_eV": null, "below_conduction_band_eV": null}], "formation_energy_with_fermi_level_at_valence_band_top_eV": {"0": null, "-1": 1.12, "-3": 3.17}, "formation_energy_with_fermi_level_in_mid_gap_eV": 0.68, "growth_for_these_energies": {"favours_the_defect": "most", "chemical_potentials_from_elements_at_0_K_eV": {"Ag": 0.0, "Sr": -2.44}, "in_equilibrium_with": ["elemental Ag", "solid SrP₃ from the Materials Project"]}, "opposite_growth": {"chemical_potentials_from_elements_at_0_K_eV": {"Ag": -0.02, "Sr": -0.99}, "in_equilibrium_with": ["solid SrAg₅ from the Materials Project", "solid Sr₃P₂ from the Materials Project"], "adds_to_formation_energy_eV": 1.46}}, "ground_state": {"method": "r²SCAN", "program": "our DFT code", "energy_above_hull_meV_per_atom": 0, "magnetic_order": "none"}, "notes_on_the_results": {"notes": ["Aligned by the mean electrostatic potential, HSE06's valence-band top lies 0.28 eV below r²SCAN's, and its conduction-band bottom 0.03 eV above r²SCAN's, whose gap is 0.58 eV with the supercell's settings. Unless it is said below, a deep level stays put while those edges move, so its depth changes by that edge's shift.", "The level (0/−1) isn't settled: at a charge of 0, its hole might trap itself in so polar a crystal, and no distortion that would trap it was calculated. It isn't known whether the defect can turn positive.", "At a charge of −1, it has 2 P at 2.67 Å, 4 Ag at 2.77 to 3.33 Å and 5 Sr at 3.39 to 4.26 Å, where Sr had 6 Ag at 3.29 Å, 6 P at 3.29 Å and 8 Sr at 4.16 to 4.41 Å (of which 3 Sr are now 4.96 to 5.40 Å away, 2 Ag are now 3.90 Å away and 4 P are now 3.53 to 4.17 Å away), and lies 1.0 Å off the site.", "At a charge of −3 it or the atoms near it can rearrange, but the best such structure that was found misses being stable by 0.27 eV where it comes nearest: it has 6 Ag at 2.90 to 3.40 Å, 3 P at 3.34 to 3.44 Å and 7 Sr at 4.07 to 4.61 Å, where Sr had 6 Ag at 3.29 Å, 6 P at 3.29 Å and 8 Sr at 4.16 to 4.41 Å (of which 1 Sr is now 4.63 Å away and 3 P are now 3.54 to 3.67 Å away), and lies 0.3 Å off the site.", "Where Ag has a partly filled d or f shell, its levels are less sure, since r²SCAN misplaces such a shell. Not every starting structure settled in the search for a distortion that traps a hole at a charge of −3, so a lower state at a charge of −2 may have been missed.", "These further numbers aren't settled. With a calculated band mass of 0.2 free-electron masses, a hydrogen-like model would bind the hole at a charge of 0 by under 0.01 eV.", "These numbers aren't settled, and are only for information. With the Fermi level at the valence-band top, the formation energy came out at 1.11 eV or less at a charge of 0. A bound isn't a run's energy, but that of the next charge with a weakly bound carrier added.", "The remaining notes are on the crystal's structure and ground state.", "At its size, the gap in r²SCAN is typically 20 to 40% too narrow, by our tests, and can be under half the real one."]}, "run_times": {"this_property": ["Our DFT code, r²SCAN single point (6 atoms, 75 k-points): 5 s on 4 vCPUs (AMD EPYC).", "Our DFT code, HSE06 single point with band energies (6 atoms, 144 k-points, bands at 1 k-point): 20 s on 16 vCPUs (AMD EPYC).", "Our DFT code, r²SCAN single point with band energies (6 atoms, 196 k-points, bands at 4 k-points): 8 s on 4 vCPUs (AMD EPYC).", "Our DFT code, r²SCAN DFPT Γ-point phonons, permittivity and Born charges with their ground state (6 atoms, 405 k-points, further k-points of its own for the field's response): 49 s on 16 vCPUs (AMD EPYC).", "pydefect, finite-size charge corrections, 18 runs: 1 to 2 s each on 4 vCPUs, summing to 35 s.", "Its runs, timed or not, include those on the perfect crystal, and any on an element, but not those behind its hull of competing phases."]}}